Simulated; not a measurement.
{"material": "amorphous Y₀.₇Ta₀.₃O₁.₅₄N₀.₁₇ on GaN", "family": "amorphous insulators on GaN and silicon carbide", "design": {"channel": "GaN", "host": "Y", "guest": "Ta", "share": 0.3, "nitrogen": 0.1}, "what": "one cell of amorphous Y₀.₇Ta₀.₃O₁.₅₄N₀.₁₇", "formula": "Ta11Y25N6O56", "method": "Quenched from the melt with the learned potential PET-MAD, which also gave the vibrations, and relaxed with its cell in r²SCAN (our DFT code). The gap with vibrations is from one snapshot, so its difference from the gap at rest is noisy. A gap is at Γ. It passes over one filled level for every 20 anions, and up to as many empty ones that are spread over fewer than ten atoms. The optical permittivity is from r²SCAN in VASP.", "check_against_measurements": {"summary": "Barriers for holes were compared with 18 photoemission values from three groups, mostly of simple oxides on GaN. A change of insulator within one group's values was 0.63 eV off, against 1.03 eV for predicting no change, but among the metal oxides alone it was hardly better than predicting no change. Barriers for electrons failed the same check (1.6 eV off, no better than no change), and oxynitrides, the interface's own dipole and the other properties are unchecked.", "properties": {"barrier for holes": {"bar": "missed, with an error in a change of 0.63 eV, where 0.5 was allowed and predicting no change gives 1.03", "least_change_taken_as_resolved": "0.65 eV"}}, "failed": {"barrier for electrons": "an error in a change of 1.63 eV, against a bar of 0.50 and 1.60 for predicting no change"}}, "known_limit": "Against 12 measured cases on GaN and SiC, ten of this method's conduction edges were within about 0.8 eV, as often high as low. MgO's was about 3 eV too low, and that of an oxide of Al and Ti 1.5 eV too high. So a change in the barrier for electrons between insulators was no better than predicting none.", "caveats": ["By our own rule, a cell is partly crystallised if its cations' strongest Bragg peak is over half a perfect crystal's. Glassy ones have 0.15 to 0.4 of it, and some lie between.", "The hybrid's gaps of these glasses can miss those of real films by about 2 eV either way. Silica's is 9.9 eV against a measured 8.9 (Afanas'ev and Stesmans, 2000), and MgO's barriers on GaN are 2.3 eV for holes and 0.1 for electrons, against a measured 1.2 and 2.8 (Supardan and colleagues, 2019)."], "quench_ps": 14.7, "partly_crystallised": false, "density_g_cm3": 6.146, "optical_permittivity_zz": 4.116, "gap_ev": {"r2scan": 3.743, "hse06": 4.672, "dielectric_dependent_pbe0": 5.372, "dielectric_dependent_pbe0_with_vibrations": 5.21}, "cations": {"Ta": {"anions_around": 5.545, "median_bond_angstrom": 1.979}, "Y": {"anions_around": 6.56, "median_bond_angstrom": 2.321}}, "largest_force_left_ev_angstrom": 0.015, "structure_from_learned_potential": {"lattice_angstrom": [[11.22, 0.0, 0.0], [0.0, 11.22, 0.0], [0.0, 0.0, 11.22]], "sites_fractional": [["Ta", 0.2747, 0.322, 0.8509], ["O", 0.9345, 0.7382, 0.3464], ["N", 0.1794, 0.5832, 0.3336], ["Y", 0.4596, 0.5617, 0.0109], ["Ta", 0.9582, 0.3007, 0.4594], ["Y", 0.1672, 0.5411, 0.5733], ["Y", 0.2289, 0.1992, 0.6002], ["Y", 0.9573, 0.8909, 0.0272], ["O", 0.1401, 0.3744, 0.9392], ["O", 0.7989, 0.0219, 0.0901], ["O", 0.8912, 0.1678, 0.566], ["Y", 0.493, 0.0335, 0.6072], ["O", 0.1192, 0.0329, 0.9772], ["O", 0.9469, 0.0615, 0.8033], ["O", 0.8366, 0.9019, 0.6142], ["Y", 0.5997, 0.094, 0.172], ["Y", 0.2207, 0.7499, 0.0101], ["O", 0.3669, 0.6788, 0.1522], ["Ta", 0.4827, 0.2792, 0.4377], ["Y", 0.8446, 0.5759, 0.4384], ["O", 0.3175, 0.632, 0.902], ["O", 0.4008, 0.0852, 0.1957], ["O", 0.8193, 0.3879, 0.5085], ["O", 0.0654, 0.7374, 0.1315], ["Y", 0.7178, 0.2608, 0.6212], ["Ta", 0.0908, 0.7227, 0.2948], ["O", 0.5823, 0.2585, 0.0606], ["O", 0.2945, 0.9924, 0.6592], ["Y", 0.5523, 0.2056, 0.8793], ["Ta", 0.8029, 0.994, 0.749], ["Ta", 0.8261, 0.5956, 0.0627], ["O", 0.4322, 0.6639, 0.3813], ["O", 0.0962, 0.34, 0.5437], ["O", 0.6361, 0.3701, 0.7663], ["Ta", 0.3506, 0.55, 0.281], ["Ta", 0.2382, 0.887, 0.5353], ["O", 0.4978, 0.5806, 0.6895], ["Y", 0.0223, 0.1983, 0.9243], ["O", 0.6805, 0.5172, 0.0137], ["N", 0.8669, 0.6017, 0.8734], ["Y", 0.954, 0.0014, 0.4829], ["O", 0.8189, 0.9992, 0.3392], ["O", 0.0165, 0.9885, 0.2003], ["O", 0.7575, 0.2166, 0.2396], ["O", 0.1529, 0.0491, 0.4749], ["Y", 0.9429, 0.722, 0.7049], ["Y", 0.5738, 0.6943, 0.5373], ["O", 0.536, 0.0242, 0.9804], ["O", 0.1777, 0.1854, 0.788], ["N", 0.4306, 0.4051, 0.8785], ["O", 0.9665, 0.2323, 0.1079], ["O", 0.9778, 0.4184, 0.3413], ["Y", 0.1915, 0.0571, 0.2735], ["O", 0.3872, 0.92, 0.4514], ["Y", 0.1397, 0.9615, 0.7959], ["Y", 0.3345, 0.0223, 0.0152], ["O", 0.0764, 0.8792, 0.6169], ["N", 0.8044, 0.76, 0.0886], ["O", 0.8011, 0.5317, 0.2194], ["O", 0.985, 0.5098, 0.0517], ["N", 0.2894, 0.3952, 0.6845], ["O", 0.5394, 0.2639, 0.2846], ["O", 0.2741, 0.4596, 0.1424], ["O", 0.0544, 0.8058, 0.8767], ["O", 0.9234, 0.3483, 0.8265], ["Y", 0.7618, 0.8265, 0.2748], ["O", 0.0845, 0.5632, 0.7554], ["Ta", 0.4613, 0.4138, 0.7058], ["Ta", 0.8882, 0.1129, 0.2084], ["O", 0.5302, 0.8456, 0.6493], ["Y", 0.6848, 0.5645, 0.8016], ["N", 0.6692, 0.0961, 0.7399], ["Y", 0.0913, 0.3905, 0.182], ["O", 0.5602, 0.7055, 0.9032], ["O", 0.5876, 0.8859, 0.1932], ["O", 0.7518, 0.6356, 0.6328], ["Y", 0.4022, 0.7487, 0.7721], ["O", 0.3663, 0.1684, 0.4711], ["O", 0.4947, 0.4767, 0.1905], ["Y", 0.6437, 0.8575, 0.9932], ["O", 0.9989, 0.622, 0.5472], ["O", 0.3688, 0.4059, 0.3805], ["O", 0.2696, 0.8966, 0.1476], ["O", 0.5511, 0.3898, 0.5485], ["O", 0.2721, 0.7321, 0.6029], ["O", 0.6955, 0.6981, 0.3954], ["O", 0.4317, 0.2153, 0.7148], ["Ta", 0.9947, 0.4884, 0.8742], ["O", 0.2031, 0.2356, 0.2108], ["O", 0.3053, 0.88, 0.8831], ["Y", 0.3811, 0.2908, 0.1538], ["O", 0.5991, 0.1636, 0.4991], ["O", 0.3442, 0.211, 0.9661], ["Y", 0.4122, 0.8387, 0.2687], ["O", 0.9901, 0.1713, 0.3504], ["O", 0.1788, 0.8454, 0.3687], ["Y", 0.6692, 0.3866, 0.1796], ["O", 0.7907, 0.8759, 0.8654]]}, "structure_after_r2scan": {"lattice_angstrom": [[11.012, -0.211, -0.182], [-0.211, 11.084, 0.002], [-0.182, 0.002, 11.501]], "sites_fractional": [["Ta", 0.276, 0.3173, 0.8532], ["O", 0.9618, 0.7481, 0.3256], ["N", 0.1961, 0.6142, 0.2759], ["Y", 0.4565, 0.5622, 0.0122], ["Ta", 0.9616, 0.3008, 0.4559], ["Y", 0.1689, 0.5426, 0.6024], ["Y", 0.2321, 0.1987, 0.6077], ["Y", 0.9406, 0.8965, 0.0142], ["O", 0.14, 0.3702, 0.9316], ["O", 0.7934, 0.0251, 0.0943], ["O", 0.8888, 0.1718, 0.5593], ["Y", 0.4954, 0.0325, 0.6124], ["O", 0.1104, 0.0281, 0.9729], ["O", 0.9329, 0.0556, 0.8061], ["O", 0.8249, 0.8985, 0.6211], ["Y", 0.6008, 0.0923, 0.1794], ["Y", 0.1806, 0.7263, 0.9688], ["O", 0.421, 0.6902, 0.1554], ["Ta", 0.4764, 0.2843, 0.4297], ["Y", 0.879, 0.5753, 0.4078], ["O", 0.3139, 0.6255, 0.8942], ["O", 0.3806, 0.0481, 0.2099], ["O", 0.8213, 0.3904, 0.4896], ["O", 0.0224, 0.7255, 0.0942], ["Y", 0.7209, 0.2703, 0.6211], ["Ta", 0.1113, 0.7559, 0.2448], ["O", 0.5845, 0.255, 0.0633], ["O", 0.2965, 0.9888, 0.6612], ["Y", 0.5465, 0.1994, 0.8852], ["Ta", 0.7832, 0.9852, 0.7542], ["Ta", 0.8422, 0.607, 0.0645], ["O", 0.4424, 0.6713, 0.3871], ["O", 0.0965, 0.3407, 0.5509], ["O", 0.6362, 0.3708, 0.7643], ["Ta", 0.3734, 0.5651, 0.2709], ["Ta", 0.2356, 0.8841, 0.5343], ["O", 0.4926, 0.5814, 0.6917], ["Y", 0.0166, 0.195, 0.9252], ["O", 0.6913, 0.5166, 0.0199], ["N", 0.8704, 0.6032, 0.8834], ["Y", 0.9447, 0.9979, 0.4936], ["O", 0.8259, 0.9963, 0.3389], ["O", 0.0239, 0.9878, 0.1979], ["O", 0.767, 0.2163, 0.2444], ["O", 0.1455, 0.0476, 0.4919], ["Y", 0.9346, 0.7176, 0.7004], ["Y", 0.5947, 0.697, 0.55], ["O", 0.5191, 0.0196, 0.9954], ["O", 0.1689, 0.179, 0.7867], ["N", 0.4396, 0.3968, 0.8805], ["O", 0.9726, 0.2301, 0.1082], ["O", 0.0025, 0.4203, 0.3424], ["Y", 0.1928, 0.081, 0.304], ["O", 0.396, 0.9226, 0.4678], ["Y", 0.1341, 0.9659, 0.7876], ["Y", 0.3097, 0.0062, 0.0287], ["O", 0.0726, 0.8704, 0.6144], ["N", 0.7883, 0.7625, 0.0919], ["O", 0.8244, 0.5333, 0.2156], ["O", 0.9944, 0.4961, 0.0451], ["N", 0.2854, 0.3932, 0.6941], ["O", 0.5362, 0.2576, 0.2827], ["O", 0.2919, 0.4669, 0.1213], ["O", 0.0328, 0.8125, 0.8603], ["O", 0.9098, 0.3398, 0.8237], ["Y", 0.7674, 0.8194, 0.2785], ["O", 0.085, 0.5701, 0.7716], ["Ta", 0.4631, 0.4105, 0.707], ["Ta", 0.8965, 0.111, 0.2088], ["O", 0.545, 0.8486, 0.6637], ["Y", 0.6785, 0.567, 0.8209], ["N", 0.6643, 0.1025, 0.7404], ["Y", 0.1058, 0.4028, 0.1813], ["O", 0.5547, 0.704, 0.905], ["O", 0.5904, 0.8931, 0.2128], ["O", 0.747, 0.6438, 0.6633], ["Y", 0.4049, 0.7522, 0.7743], ["O", 0.3427, 0.183, 0.4523], ["O", 0.5094, 0.4755, 0.1896], ["Y", 0.625, 0.854, 0.0127], ["O", 0.0006, 0.6137, 0.554], ["O", 0.3751, 0.4164, 0.3668], ["O", 0.2334, 0.8408, 0.1368], ["O", 0.5422, 0.3916, 0.5506], ["O", 0.2708, 0.7305, 0.6059], ["O", 0.7222, 0.6934, 0.4122], ["O", 0.4248, 0.2116, 0.7119], ["Ta", 0.9872, 0.481, 0.8765], ["O", 0.2137, 0.2435, 0.2077], ["O", 0.2887, 0.8732, 0.8822], ["Y", 0.3881, 0.2979, 0.1433], ["O", 0.5895, 0.1698, 0.5011], ["O", 0.3396, 0.1977, 0.9661], ["Y", 0.4064, 0.8507, 0.2791], ["O", 0.0026, 0.1708, 0.3521], ["O", 0.1963, 0.864, 0.3632], ["Y", 0.6818, 0.387, 0.1782], ["O", 0.7647, 0.8835, 0.8812]]}, "run_times": ["r²SCAN and HSE06 on the channel's crystal in our DFT code (4 atoms): 11 s on 16 vCPUs (Intel Xeon).", "melt, quench and vibrations of the glass with PET-MAD, 6 runs (98 atoms): 723 to 1,989 s each on 4 vCPUs (AMD EPYC, Intel Xeon).", "r²SCAN relaxation of the glass in our DFT code, 6 runs (98 atoms): 252 to 1,054 s each on 16 vCPUs (AMD EPYC, Intel Xeon).", "levels of the glass in our DFT code, once with HSE06 and twice with dielectric-dependent PBE0, 6 runs (98 atoms): 212 to 348 s each on 16 vCPUs (AMD EPYC, Intel Xeon).", "melt and quench of the insulator on the channel with PET-MAD, 10 runs (285 atoms): 1,386 to 3,590 s each on 16 vCPUs (AMD EPYC).", "r²SCAN relaxation of the stack in our DFT code, 10 runs (375 atoms): 391 to 868 s each on 16 vCPUs (AMD EPYC, Intel Xeon)."]}